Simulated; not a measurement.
{"formula": "GaSnF5", "space_group": "Immm", "property": "lattice thermal conductivity", "of": {"temperature_K": 300}, "method": {"name": "harmonic phonons by finite displacements in r²SCAN", "program": "Our DFT code for the forces and phonopy 4.13 for the interpolation, with our own scripts for the force constants and sums", "known_error": "In our tests of r²SCAN, 11 of 136 crystals with a measured structure had an imaginary mode, and in 7 crystals whose lowest mode was at 20i to 73i cm⁻¹, VASP's lay within 9 cm⁻¹ of it."}, "notes": ["Wavevectors q are in the reciprocal axes of the conventional cell.", "The values leave out spin–orbit coupling.", "The remaining notes are on the crystal's structure and ground state.", "The gap of a halide in r²SCAN is typically 25 to 35% too narrow, by our tests."], "caution": "Some of these results are doubtful; see the notes after them.", "structure": {"cell": {"a": 3.898, "b": 6.781, "c": 8.317}, "sites": [["Ga", "2a", 0, 0, 0], ["Sn", "2c", 0.5, 0.5, 0], ["F", "2b", 0, 0.5, 0.5], ["F", "4g", 0, 0.2814, 0], ["F", "4i", 0, 0, 0.2223]], "relaxed_in": "r²SCAN", "starting_structure": "a calculated one from the Alexandria database"}, "values": {"conductivity_W_per_m_K": null}, "ground_state": {"method": "r²SCAN", "program": "our DFT code", "energy_above_hull_meV_per_atom": 73, "magnetic_order": "none"}, "notes_on_the_results": {"notes": ["No conductivity was calculated, since the Boltzmann equation needs every phonon to be real.", "There are imaginary modes at 12 of the 12 wavevectors that were calculated. The lowest calculated mode is 127i cm⁻¹ at q = (1/2, 0, 1/2). It has 99% of its kinetic energy on F. F moves furthest. So the crystal would distort at 0 K, unless zero-point motion prevents it. Heat can make such a structure stable, which harmonic phonons can't show.", "The remaining notes are on the crystal's structure and ground state.", "Another structure of this formula, one from Alexandria in space group C2/c, lies 52 meV per atom below the crystal."]}, "run_times": {"this_property": ["Our DFT code, r²SCAN single point, 39 runs: from 12 s (7 atoms, 192 k-points) to 65 s (14 atoms, 96 k-points) on 4 vCPUs (Intel Xeon), summing to 26 min.", "Our DFT code, r²SCAN single point, 40 runs (28 atoms, 48 k-points): 8 to 53 s each on 16 vCPUs, summing to 16 min.", "Our DFT code, r²SCAN DFPT permittivity and Born charges with their ground state (7 atoms, 96 k-points, further k-points of its own for the field's response): 16 s on 4 vCPUs (Intel Xeon).", "phonopy, phonon spectrum and thermal properties from given force constants (7 atoms): 3 s on 4 vCPUs (AMD EPYC).", "phonopy, phonon density of states from given force constants (7 atoms): 2 s on 4 vCPUs (AMD EPYC).", "Together these used 5.9 vCPU-hours."]}}